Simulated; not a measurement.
{"formula": "CaYRh2Ga", "space_group": "Imm2", "property": "plasma frequency and Fermi velocity", "method": {"name": "r²SCAN", "program": "The DFT code and BoltzTraP2 26.3.1", "known_error": "In our tests on 28 metals, its plasma frequencies missed the measured ones by 13% in the median and were mostly too high, most of all in the magnets Fe and FeSn, at 1.7 and 2.6 times the measured."}, "notes": ["BoltzTraP2 interpolated the bands from 911 irreducible k-points. The sums over the Fermi surface are at 300 K, without spin–orbit coupling. The plasma frequency is Drude's, unscreened. All electrons are taken to have one mean free path λ, which isn't calculated. Correlations that make electrons heavier are left out."], "values": {"plasma_frequency_eV": 4.11, "rms_fermi_velocity_1e5_m_per_s": 5.24, "resistivity_times_mean_free_path_1e-16_ohm_m2": 16.2, "lowest_plasma_frequency_eV": 3.46, "highest_plasma_frequency_eV": 5.17, "resistivity_times_mean_free_path_along_best_axis_1e-16_ohm_m2": 11.1, "resistivity_times_mean_free_path_along_worst_axis_1e-16_ohm_m2": 21.5}, "structure": {"cell": {"a": 4.026, "b": 5.831, "c": 8.553}, "sites": [["Ca", "2a", 0, 0, 0], ["Y", "2a", 0, 0, 0.3978], ["Rh", "4d", 0, 0.2568, 0.7052], ["Ga", "2b", 0, 0.5, 0.2007]], "relaxed_in": "r²SCAN", "starting_structure": "a calculated one from the Open Quantum Materials Database"}, "ground_state": {"method": "r²SCAN", "program": "dft", "energy_above_hull_meV_per_atom": 16, "magnetic_order": "none"}, "notes_on_the_results": {"notes": ["The plasma frequency is 5.17 eV along a, 3.48 along b and 3.46 along c, with a root mean square of 4.11. On their own k-mesh, these sums have 0.47 states per eV and atom at the Fermi level.", "The resistivity times λ is 11.1 × 10⁻¹⁶ Ω m² along a, 20.4 along c and 21.5 along b, with a harmonic mean of 16.2."]}, "run_times": {"this_property": ["r²SCAN single point with band energies, 4 runs (5 atoms, 576 k-points): from 22 s (bands at 136 k-points) to 38 s (bands at 320 k-points) on 4 vCPUs (AMD EPYC), summing to 2.0 min.", "r²SCAN single point with band energies (5 atoms, 576 k-points, bands at 911 k-points): 17 s on 16 vCPUs (AMD EPYC).", "BoltzTraP2, band interpolation and Boltzmann transport, 3 runs (5 atoms, 4 bands): from 5 s (136 irreducible k-points) to 8 s (911 irreducible k-points) on 4 vCPUs (AMD EPYC), summing to 19 s.", "Together these used 14 vCPU-minutes."]}}